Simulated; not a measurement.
{"series": "Crystals of Fe with 2 ligands bound by 1 N and 1 O", "what_changes": "the ligands, or the crystal's form", "about": "These values are gathered from the members' own records, and the series may have further members that aren't given here. A pair of members is compared in the methods that have both. The methods disagree on it if two put it in opposite orders, each by more than any stated margin, and it's otherwise too close to tell if one is within that margin. Signs are counted likewise. A percentage is null where the mean size is within the margin. Agreement between methods doesn't show that they're right.", "quantities": [{"quantity": "the static energy of sublimation, in kJ/mol", "methods_and_checks": ["Plane-wave PAW DFT in VASP 6.6.1, at 520 eV, without spin–orbit coupling. rev-vdW-DF2 relaxed the crystal, with its cell and in its starting symmetry unless a mode at Γ proved clearly unstable, and the free molecule. r²SCAN-D4, r²SCAN+rVV10 and, in all but the dearest crystals, PBE0-D4 are single points on those structures. The compound is taken to stay this crystal and to evaporate whole: melting, other crystal forms, the loss of a ligand and decomposition weren't calculated, so a value doesn't show that it can be sublimed. In a check against measurements, rev-vdW-DF2 met our marks for enthalpies and temperatures, but missed our mark for changes between like compounds. They're mostly halides, carbonyls, cyclopentadienyls and β-diketonates, with no amide or alkoxide. Some vibrations, single points and gases' shapes were redone after its first scores. On 69 measured crystals the enthalpy's mean error was 13% in rev-vdW-DF2, 13% in r²SCAN-D4, 19% in r²SCAN+rVV10 and 11% in PBE0-D4, with biases of +8%, +3%, +17% and +3%. Part of that is the measurements', as two of one compound differ by 13% on average, in the 39 that have several. In rev-vdW-DF2 the change between 92 like pairs was off by 14 kJ/mol (81% of its mean size), with the right sign in 40 of the 53 changes of 10 kJ/mol or more. On 29, the kelvins at which a measured pressure is reached were off by 8%, 12%, 8% and 12%, in that order of methods, and the pressures by a mean 1.0, 1.6, 1.0 and 1.7 powers of ten. For the 16 metal-organics, hypothetical packings included, log10 of the calculated pressure over the measured one averaged +1.2, +1.9, +0.1 and +2.4, and 9 M(acac)3's entropies of sublimation were 12 to 20% too high, which r²SCAN+rVV10's high enthalpies offset. Hypothetical packings were off by 24% in 25 enthalpies and 15% in 6 temperatures, in rev-vdW-DF2. The worst temperature, ZrBr4's, was off by -44%."], "members": [{"member": "Fe(C8H14NO)2 (C8H14NO is CC([O-])=CC(C)=NC(C)C) in Iba2, COD 7015711", "rev-vdW-DF2": 138.5, "r²SCAN-D4": 129.2, "r²SCAN+rVV10": 146.3}, {"member": "Fe(C8H15N2O)2 (C8H15N2O is CC([O-])=C(C)N=NC(C)(C)C) in P2_1, COD 4334728", "rev-vdW-DF2": 127.0, "r²SCAN-D4": 115.1, "r²SCAN+rVV10": 133.8}, {"member": "Fe(C8H7F3NOS)2 (C8H7F3NOS is Cc1nc(C=C([O-])C(F)(F)F)sc1C) in C2/c, COD 4510359", "rev-vdW-DF2": 162.9, "r²SCAN-D4": 155.5, "r²SCAN+rVV10": 177.0, "PBE0-D4": 151.8}], "agreement": {"margin": 2.0, "all methods": {"on_each_member's_sign": {"agree": 3, "disagree": 0}, "on_each_pair's_order": {"agree": 3, "disagree": 0}}, "r²SCAN-D4 against rev-vdW-DF2": {"on_each_member's_sign": {"agree": 3, "disagree": 0}, "on_each_pair's_order": {"agree": 3, "disagree": 0}, "mean_difference": -9.53, "mean_absolute_difference_as_percent_of_the_mean_size": 6.7, "mean_absolute_difference_in_changes_between_members_as_percent_of_their_mean_size": 12.5}, "r²SCAN+rVV10 against rev-vdW-DF2": {"on_each_member's_sign": {"agree": 3, "disagree": 0}, "on_each_pair's_order": {"agree": 3, "disagree": 0}, "mean_difference": 9.57, "mean_absolute_difference_as_percent_of_the_mean_size": 6.7, "mean_absolute_difference_in_changes_between_members_as_percent_of_their_mean_size": 20.3}}}, {"quantity": "the temperature at which the crystal's vapour pressure is 133 Pa, in K", "methods_and_checks": ["Plane-wave PAW DFT in VASP 6.6.1, at 520 eV, without spin–orbit coupling. rev-vdW-DF2 relaxed the crystal, with its cell and in its starting symmetry unless a mode at Γ proved clearly unstable, and the free molecule. r²SCAN-D4, r²SCAN+rVV10 and, in all but the dearest crystals, PBE0-D4 are single points on those structures. The compound is taken to stay this crystal and to evaporate whole: melting, other crystal forms, the loss of a ligand and decomposition weren't calculated, so a value doesn't show that it can be sublimed. Every method shares rev-vdW-DF2's harmonic vibrations. The crystal has no thermal expansion or disorder, which overstates the entropy of sublimation and the pressure. The gas is ideal, with one conformer and any mirror image. Above its melting point the real pressure is the liquid's, which is lower. In a check against measurements, rev-vdW-DF2 met our marks for enthalpies and temperatures, but missed our mark for changes between like compounds. They're mostly halides, carbonyls, cyclopentadienyls and β-diketonates, with no amide or alkoxide. Some vibrations, single points and gases' shapes were redone after its first scores. On 69 measured crystals the enthalpy's mean error was 13% in rev-vdW-DF2, 13% in r²SCAN-D4, 19% in r²SCAN+rVV10 and 11% in PBE0-D4, with biases of +8%, +3%, +17% and +3%. Part of that is the measurements', as two of one compound differ by 13% on average, in the 39 that have several. In rev-vdW-DF2 the change between 92 like pairs was off by 14 kJ/mol (81% of its mean size), with the right sign in 40 of the 53 changes of 10 kJ/mol or more. On 29, the kelvins at which a measured pressure is reached were off by 8%, 12%, 8% and 12%, in that order of methods, and the pressures by a mean 1.0, 1.6, 1.0 and 1.7 powers of ten. For the 16 metal-organics, hypothetical packings included, log10 of the calculated pressure over the measured one averaged +1.2, +1.9, +0.1 and +2.4, and 9 M(acac)3's entropies of sublimation were 12 to 20% too high, which r²SCAN+rVV10's high enthalpies offset. Hypothetical packings were off by 24% in 25 enthalpies and 15% in 6 temperatures, in rev-vdW-DF2. The worst temperature, ZrBr4's, was off by -44%."], "members": [{"member": "Fe(C8H14NO)2 (C8H14NO is CC([O-])=CC(C)=NC(C)C) in Iba2, COD 7015711", "rev-vdW-DF2": 438.0, "r²SCAN-D4": 407.0, "r²SCAN+rVV10": 464.0}, {"member": "Fe(C8H7F3NOS)2 (C8H7F3NOS is Cc1nc(C=C([O-])C(F)(F)F)sc1C) in C2/c, COD 4510359", "rev-vdW-DF2": 482.0, "r²SCAN-D4": 459.0, "r²SCAN+rVV10": 526.0, "PBE0-D4": 447.0}], "agreement": {"margin": 5.0, "all methods": {"on_each_member's_sign": {"agree": 2, "disagree": 0}, "on_each_pair's_order": {"agree": 1, "disagree": 0}}, "r²SCAN-D4 against rev-vdW-DF2": {"on_each_member's_sign": {"agree": 2, "disagree": 0}, "on_each_pair's_order": {"agree": 1, "disagree": 0}, "mean_difference": -27.0, "mean_absolute_difference_as_percent_of_the_mean_size": 5.9, "mean_absolute_difference_in_changes_between_members_as_percent_of_their_mean_size": 18.2}, "r²SCAN+rVV10 against rev-vdW-DF2": {"on_each_member's_sign": {"agree": 2, "disagree": 0}, "on_each_pair's_order": {"agree": 1, "disagree": 0}, "mean_difference": 35.0, "mean_absolute_difference_as_percent_of_the_mean_size": 7.6, "mean_absolute_difference_in_changes_between_members_as_percent_of_their_mean_size": 40.9}}}]}